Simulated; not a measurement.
{"series": "on bare Co(0001): M(C₅H₅)₂ dissociates at its bond to Cp", "what_changes": "the central atom M", "about": "These values are gathered from the members' own records, and the series may have further members that aren't given here. A pair of members is compared in the methods that have both. The methods disagree on it if two put it in opposite orders, each by more than any stated margin, and it's otherwise too close to tell if one is within that margin. Signs are counted likewise. A percentage is null where the mean size is within the margin. Agreement between methods doesn't show that they're right.", "quantities": [{"quantity": "the reaction energy, in eV", "methods_and_checks": ["Plane-wave PAW DFT on slabs in the DFT code, with no zero-point terms. A learned potential proposed the structures, r²SCAN+rVV10 converged them, and any other method is a single point on those. This sort of step missed our check against measurements. Against 10 barriers from the gas to the dissociation of H₂, CH₄ and NH₃ on elemental metals, derived from experiments, r²SCAN+rVV10 was off by 0.34 eV on average (55% of their mean size), and too low in 9. Of 24 differences over 0.3 eV between those cases, r²SCAN+rVV10 had the right sign in 24, and was off by 0.26 eV (35%) on average. Most of the references are for a rigid face, where ours relaxes. That of H₂ on Ru is on the way in from the gas, where ours is a later saddle. No precursor was checked. The methods' agreement is therefore also counted without them."], "members": [{"member": "Co", "note": "Its own record lists a doubt. Its path starts with a bond already parted, so its barrier may be only a later part's.", "r²SCAN+rVV10": -3.0, "rev-vdW-DF2": -2.77, "RPBE": -0.66}, {"member": "Ru", "note": "Its own record lists a doubt.", "r²SCAN+rVV10": -1.97, "rev-vdW-DF2": -1.88, "RPBE": 0.34}], "agreement": {"margin": 0.03, "rev-vdW-DF2 against r²SCAN+rVV10": {"on_each_member's_sign": {"agree": 2, "disagree": 0}, "on_each_pair's_order": {"agree": 1, "disagree": 0}, "mean_difference": 0.16, "mean_absolute_difference_as_percent_of_the_mean_size": 6.4, "mean_absolute_difference_in_changes_between_members_as_percent_of_their_mean_size": 13.6}, "RPBE against r²SCAN+rVV10": {"on_each_member's_sign": {"agree": 1, "disagree": 1}, "on_each_pair's_order": {"agree": 1, "disagree": 0}, "mean_difference": 2.33, "mean_absolute_difference_as_percent_of_the_mean_size": 93.6, "mean_absolute_difference_in_changes_between_members_as_percent_of_their_mean_size": 2.9}}}]}